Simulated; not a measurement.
{"property": "core-level binding energies and their shifts (XPS)", "surface": "bare amorphous Al₂O₃", "species": "ZnEt2 (diethylzinc), after a reaction on the surface. It is split into C2H5Zn (bonded to the surface's O) and C2H5 (bonded to the surface's Al). Within the adsorbate 1 Zn–C bond opened. Within the slab 1 Al–O bond opened and 2 Al–O bonds formed.", "structure_from": "r²SCAN+rVV10 in our DFT code relaxed it, after a search with a learned potential. That search was for the whole adsorbate and met this product on the way, so other products may lie lower, and the barrier to it wasn't calculated. In that functional it lies at -1.95 eV from the clean slab and the free adsorbate.", "series": ["Core levels of the products of the adsorption of ZnEt2 on bare Al₂O₃, changing its form and face", "Core levels of the products of the adsorption of ZnEt2 on amorphous Al₂O₃, changing how the surface is ended"], "slab": "The slab was cut from a glass that the learned potential PET-MAD-S 1.6 quenched from the melt, and that r²SCAN+rVV10 relaxed to zero stress. Its lower part is held, and carries three split water molecules. That potential placed the water, and annealed the slab, and r²SCAN+rVV10 then chose among several forms. Here its cell has 36 Al, 57 O, 16 H, Zn and 4 C in all, on 1.11 nm², which makes 0.90 of the added species per nm². This is one patch of 1.1 nm² of one glass, whose sites differ from each other and from other patches'.", "definition": "A binding energy is the energy that takes one electron out of that atom's core shell, with the other electrons relaxed and the nuclei held, as in the main line of an X-ray photoelectron spectrum (XPS). It counts from the clean face's vacuum level, with the substrate's own lines held where they are on the clean face, as spectra are aligned in practice. A measured spectrum counts from the sample's Fermi level, and so lies several eV lower, so it's the distances between the lines here, the substrate's included, that compare with one. A shift is this line less the other, so that a positive one is a higher binding energy. Its initial-state part is the change in the depth of the shell's Kohn–Sham level without a hole, and its final-state part is the rest, which is negative where the hole is better screened. Satellites, multiplets and vibrations are left out.", "method": "Plane-wave PAW DFT in VASP 6.6.1, in r²SCAN, HSE06 and PBEsol, all on that one structure, with a cutoff of 450 eV, real-space projectors, Gaussian smearing of 0.05 eV, the Γ point, and the Coulomb kernel cut off across the vacuum. The PAW files are Al_GW, O, H, Zn and C. Each energy is the difference of two self-consistent total energies, with and without the hole (ΔSCF). The hole is spherical and has no spin, and the rest of the core is frozen. The runs have no spin. The electron leaves the slab. Our own classical correction turns the thin slab, with a hole in every cell, into a thick solid with one hole. It treats the hole as a charge in a layered dielectric (after Komsa and Pasquarello, Phys. Rev. Lett. 110, 095505, 2013), whose permittivity is the slab's own answer to a field in r²SCAN. With a hole the bands' fillings are held, with few or no empty bands, so VASP's warnings of too few bands and of their order are expected. The energy is minimised until a step gains under 3 meV, or for at most 16 steps (twice, if those still gain over 30), in PBEsol from the ground state's orbitals, and then in each other functional from the last one's. That aims at the state which grows out of the ground state, though where the hole pulls an empty level down, electrons can drift into it. Charges are Bader's, from critic2, and count the hole's own. They're only a rough guide to a shift, since a hole makes its atom's basin swell, and the border between two atoms of one element moves easily. So a species' gain of Bader electrons overstates what the hole draws from the slab, most of all where its atom is bonded to the surface. A bond here is a distance within about 0.4 Å of the sum of two covalent radii.", "scale": "The calculation gives only differences, so each functional is made to match one measured line of each element, which no shift depends on: Zn 2p3/2 at 1021.8 eV from the Fermi level in zinc (as given by the X-Ray Data Booklet), with HSE06 made to match r²SCAN on ZnMe2 gas instead; C 1s at 290.84 eV in CH4 gas (as given by Wang and Chong, 2025); O 1s at 539.9 eV in H2O gas (as given by Ozaki et al., 2016); Al 2p3/2 at 72.7 eV from the Fermi level in aluminium (as given by Preobrajenski et al., 2021), with HSE06 made to match r²SCAN on AlCl3 gas instead. ", "known_errors": "Our lab check was on OH, water and small molecules on oxides, half of them on TiO₂. r²SCAN missed 14 measured shifts between two lines of one element in one sample by 0.30 eV on average, or 11% of their mean size (HSE06 by 0.31 eV and PBEsol by 0.29 eV), and by 1.1 at most, and had the right sign in 14 of the 14 of 0.2 eV or more. It missed 4 distances between lines of unlike elements by 0.34 eV on average, or 0.16% (HSE06 by 0.26 eV and PBEsol by 0.53 eV), and by 0.5 at most. That met our own marks. It had no case like this one, with such a species on this sort of substrate, so these values' errors may be larger. The scale of Zn and Al is set in a metallic crystal, and carries over to other materials less well. On such scales r²SCAN's binding energies of gases were off from measurements by -0.1 to +0.1 eV for Sn, -1.2 to -0.3 eV for Ti, -1.1 to -0.3 eV for Cr, +0.3 to +0.4 eV for Fe and +0.2 to +0.9 eV for Co (at most 0.3%), and no other element was tested. A distance between such a line and another element's has that error too, and shifts between like compounds should be surer. On the molecules by which we chose the PAW files, r²SCAN's shifts differed on average from those of all-electron PySCF, whose whole core relaxes, by 0.14 eV for Zn (6%; 3 molecules; 0.29 eV in the final-state part alone), 0.05 eV for C (1%; 10 molecules; 0.03 eV in the final-state part alone), 0.03 eV for O (2%; 8 molecules; 0.05 eV in the final-state part alone) and 0.15 eV for Al (6%; 6 molecules; 0.09 eV in the final-state part alone). In tests on a few insulators and semiconductors, a line moved by 0.03 eV on average and 0.16 at most with the holes twice as far apart, at the same coverage (21 holes, in PBEsol); by 0.03 eV on average and 0.10 at most with a thicker slab (9 holes, in PBEsol); by 0.01 eV on average and 0.08 at most with a finer k-mesh (15 holes, in PBEsol); by 0.03 eV on average and 0.13 at most with a cutoff of 600 eV and exact projectors (9 holes, in r²SCAN). Between our thin slabs of one compound, the distance of the substrate's own lines from each other varies by up to about 0.4 eV (0.7 in SrTiO₃). No shift of a surface species from a free molecule was checked against measurements, and such a one also has the error of the face's vacuum level. The lines are for this coverage, and include the field of the species in the other cells. In three PBEsol tests outside metals, a quarter of the coverage moved a line by 0.14 to 0.37 eV, or 14 to 27% of the species' change to the vacuum level. A line also depends on its structure: bonds 0.02 Å shorter moved one molecule's Hf 4f by 0.22 eV.", "not_calculated": "The lines of 1 further sort of atom in or beside the species.", "substrate": {"about": "Its own lines are of a hole on one atom near the clean slab's middle, which is only 4 Å under its outermost atoms, moved by their initial-state shifts to the mean of that element's atoms there.", "binding_energy_eV": {"Al 2p3/2": {"r²SCAN": 80.01, "HSE06": 79.96, "PBEsol": 79.77}, "O 1s": {"r²SCAN": 536.87, "HSE06": 536.83, "PBEsol": 536.89}}, "standard_deviation_of_those_atoms'_levels_in_r²SCAN_eV": {"Al": 0.31, "O": 0.49}, "electronic_permittivity_in_the_slab's_middle_in_r²SCAN": 2.8, "change_of_the_vacuum_level_from_the_clean_face's_in_r²SCAN_eV": -0.41}, "lines": [{"line": "Zn 2p3/2", "atom": "Zn1", "which_is": "Zn in C2H5Zn, bonded to C, and to 2 O of the surface", "atoms_like_it_with_itself": 1, "bond_lengths_ang": {"C": [1.93], "surface O": [1.97, 2.02]}, "height_over_the_clean_face's_outermost_heavy_atom_ang": 1.3, "binding_energy_eV": {"r²SCAN": 1027.81, "HSE06": 1027.87, "PBEsol": 1027.71}, "shifts": [{"from": "free ZnEt2's Zn bonded to 2 C", "eV": {"r²SCAN": -0.6, "HSE06": -0.54, "PBEsol": -0.66}, "initial-state_part_in_r²SCAN_eV": 0.05, "final-state_part_in_r²SCAN_eV": -0.65}], "in_r²SCAN": {"bader_charge_without_and_with_the_hole_e": [0.98, 1.55], "species'_gain_of_bader_electrons_with_the_hole": 0.19, "correction_for_the_hole's_images_already_included_eV": 3.01}}, {"line": "C 1s", "atom": "C2", "which_is": "C in C2H5, bonded to 2 H and C, and to Al of the surface", "atoms_like_it_with_itself": 1, "bond_lengths_ang": {"H": [1.1, 1.1], "C": [1.54], "surface Al": [1.98]}, "height_over_the_clean_face's_outermost_heavy_atom_ang": 1.6, "binding_energy_eV": {"r²SCAN": 288.95, "HSE06": 289.03, "PBEsol": 289.05}, "shifts": [{"from": "free ZnEt2's C bonded to 2 H, C and Zn", "eV": {"r²SCAN": -0.51, "HSE06": -0.44, "PBEsol": -0.56}, "initial-state_part_in_r²SCAN_eV": 0.16, "final-state_part_in_r²SCAN_eV": -0.67}], "in_r²SCAN": {"bader_charge_without_and_with_the_hole_e": [-0.57, -1.32], "species'_gain_of_bader_electrons_with_the_hole": 0.18, "correction_for_the_hole's_images_already_included_eV": 3.04}}, {"line": "C 1s", "atom": "C3", "which_is": "C in C2H5Zn, bonded to 2 H, C and Zn", "atoms_like_it_with_itself": 1, "bond_lengths_ang": {"H": [1.09, 1.09], "C": [1.54], "Zn": [1.93]}, "height_over_the_clean_face's_outermost_heavy_atom_ang": 2.7, "binding_energy_eV": {"r²SCAN": 289.33, "HSE06": 289.33, "PBEsol": 289.47}, "shifts": [{"from": "free ZnEt2's C bonded to 2 H, C and Zn", "eV": {"r²SCAN": -0.13, "HSE06": -0.13, "PBEsol": -0.14}, "initial-state_part_in_r²SCAN_eV": 0.68, "final-state_part_in_r²SCAN_eV": -0.81}], "in_r²SCAN": {"bader_charge_without_and_with_the_hole_e": [-0.28, -1.14], "species'_gain_of_bader_electrons_with_the_hole": 0.16, "correction_for_the_hole's_images_already_included_eV": 3.16}}, {"line": "C 1s", "atom": "C4", "which_is": "C in C2H5, bonded to 3 H and C", "atoms_like_it_with_itself": 1, "bond_lengths_ang": {"H": [1.09, 1.09, 1.1], "C": [1.54]}, "height_over_the_clean_face's_outermost_heavy_atom_ang": 1.7, "binding_energy_eV": {"r²SCAN": 290.07, "HSE06": 290.12, "PBEsol": 290.06}, "shifts": [{"from": "free ZnEt2's C bonded to 3 H and C", "eV": {"r²SCAN": -0.29, "HSE06": -0.25, "PBEsol": -0.35}, "initial-state_part_in_r²SCAN_eV": 0.63, "final-state_part_in_r²SCAN_eV": -0.92}], "in_r²SCAN": {"bader_charge_without_and_with_the_hole_e": [-0.02, -1.1], "species'_gain_of_bader_electrons_with_the_hole": 0.12, "correction_for_the_hole's_images_already_included_eV": 3.05}}, {"line": "C 1s", "atom": "C5", "which_is": "C in C2H5Zn, bonded to 3 H and C", "atoms_like_it_with_itself": 1, "bond_lengths_ang": {"H": [1.09, 1.09, 1.1], "C": [1.54]}, "height_over_the_clean_face's_outermost_heavy_atom_ang": 2.0, "binding_energy_eV": {"r²SCAN": 290.13, "HSE06": 290.14, "PBEsol": 290.13}, "shifts": [{"from": "free ZnEt2's C bonded to 3 H and C", "eV": {"r²SCAN": -0.24, "HSE06": -0.23, "PBEsol": -0.28}, "initial-state_part_in_r²SCAN_eV": 0.59, "final-state_part_in_r²SCAN_eV": -0.83}], "in_r²SCAN": {"bader_charge_without_and_with_the_hole_e": [0.07, -1.07], "species'_gain_of_bader_electrons_with_the_hole": 0.1, "correction_for_the_hole's_images_already_included_eV": 3.12}}, {"line": "O 1s", "atom": "O6", "which_is": "surface O bonded to 2 Al, and to Zn of the species", "atoms_like_it_with_itself": 2, "bond_lengths_ang": {"Al": [1.78, 1.82], "species Zn": [1.97]}, "height_over_the_clean_face's_outermost_heavy_atom_ang": 0.1, "binding_energy_eV": {"r²SCAN": 536.35, "HSE06": 536.33, "PBEsol": 536.44}, "shifts": [{"from": "the substrate's own line", "eV": {"r²SCAN": -0.52, "HSE06": -0.5, "PBEsol": -0.45}, "initial-state_part_in_r²SCAN_eV": -0.28, "final-state_part_in_r²SCAN_eV": -0.24}], "in_r²SCAN": {"bader_charge_without_and_with_the_hole_e": [-1.55, -0.9], "range_of_the_like_atoms'_initial-state_shifts_from_this_one_eV": [0.0, 0.14], "correction_for_the_hole's_images_already_included_eV": 2.88}}, {"line": "Al 2p3/2", "atom": "Al7", "which_is": "surface Al bonded to 3 O, and to C of the species", "atoms_like_it_with_itself": 1, "bond_lengths_ang": {"O": [1.77, 1.78, 1.84], "species C": [1.98]}, "height_over_the_clean_face's_outermost_heavy_atom_ang": -0.1, "binding_energy_eV": {"r²SCAN": 79.09, "HSE06": 79.06, "PBEsol": 78.94}, "shifts": [{"from": "the substrate's own line", "eV": {"r²SCAN": -0.93, "HSE06": -0.91, "PBEsol": -0.83}, "initial-state_part_in_r²SCAN_eV": -0.97, "final-state_part_in_r²SCAN_eV": 0.04}], "in_r²SCAN": {"bader_charge_without_and_with_the_hole_e": [2.42, 2.72], "correction_for_the_hole's_images_already_included_eV": 2.85}}, {"line": "Al 2p3/2", "atom": "Al8", "which_is": "surface Al bonded to 4 O", "atoms_like_it_with_itself": 1, "bond_lengths_ang": {"O": [1.75, 1.77, 1.78, 1.79]}, "height_over_the_clean_face's_outermost_heavy_atom_ang": -2.4, "binding_energy_eV": {"r²SCAN": 80.38, "HSE06": 80.36, "PBEsol": 80.11}, "shifts": [{"from": "the substrate's own line", "eV": {"r²SCAN": 0.36, "HSE06": 0.39, "PBEsol": 0.34}, "initial-state_part_in_r²SCAN_eV": 0.33, "final-state_part_in_r²SCAN_eV": 0.03}], "in_r²SCAN": {"bader_charge_without_and_with_the_hole_e": [2.48, 2.93], "correction_for_the_hole's_images_already_included_eV": 2.64}}, {"line": "Al 2p3/2", "atom": "Al9", "which_is": "surface Al bonded to 5 O", "atoms_like_it_with_itself": 1, "bond_lengths_ang": {"O": [1.77, 1.81, 1.81, 2.02, 2.1]}, "height_over_the_clean_face's_outermost_heavy_atom_ang": -3.0, "binding_energy_eV": {"r²SCAN": 80.03, "HSE06": 80.0, "PBEsol": 79.77}, "shifts": [{"from": "the substrate's own line", "eV": {"r²SCAN": 0.01, "HSE06": 0.03, "PBEsol": 0.0}, "initial-state_part_in_r²SCAN_eV": 0.01, "final-state_part_in_r²SCAN_eV": 0.0}], "in_r²SCAN": {"bader_charge_without_and_with_the_hole_e": [2.5, 2.92], "correction_for_the_hole's_images_already_included_eV": 2.6}}, {"line": "Al 2p3/2", "atom": "Al10", "which_is": "surface Al bonded to 5 O", "atoms_like_it_with_itself": 1, "bond_lengths_ang": {"O": [1.77, 1.79, 1.84, 1.84, 2.17]}, "height_over_the_clean_face's_outermost_heavy_atom_ang": -2.5, "binding_energy_eV": {"r²SCAN": 80.52, "HSE06": 80.49, "PBEsol": 80.25}, "shifts": [{"from": "the substrate's own line", "eV": {"r²SCAN": 0.5, "HSE06": 0.52, "PBEsol": 0.48}, "initial-state_part_in_r²SCAN_eV": 0.4, "final-state_part_in_r²SCAN_eV": 0.1}], "in_r²SCAN": {"bader_charge_without_and_with_the_hole_e": [2.5, 2.94], "correction_for_the_hole's_images_already_included_eV": 2.62}}], "agreement_of_the_functionals": {"shifts_whose_sign_they_agree_on": 9, "shifts_whose_sign_they_disagree_on": 0, "other_shifts_within_0.1_eV_of_zero_in_one_or_more": 1, "their_mean_span": "0.07 eV, or 17% of the shifts' mean size"}, "clean_face's_top_atoms'_binding_energies_in_r²SCAN_eV": ["O bonded to 3 Al, 0.7 Å deep: 536.45", "O bonded to 3 Al, 1.3 Å deep: 537.56", "Al bonded to 4 O, 1.8 Å deep: 80.06", "O bonded to 2 Al, 1.2 Å deep: 535.84", "O bonded to 2 Al, 0.9 Å deep: 536.95", "Al bonded to 5 O, 0.9 Å deep: 79.80", "Al bonded to 5 O, 2.2 Å deep: 80.39", "Al bonded to 3 O, 0.5 Å deep: 79.98"], "structure": {"about": "In Å, with z along the outward normal. The atoms with lines are numbered, and the rest of the species and the slab's nearest atoms follow.", "cell_ang": [[10.363, 0.0, 0.0], [-0.074, 10.699, 0.0], [0.0, 0.0, 24.0]], "atoms": ["Zn1 0.00 0.00 0.00", "C2 2.27 2.17 0.28", "C3 0.86 -1.06 1.36", "C4 3.30 3.31 0.38", "C5 1.64 -2.19 0.69", "O6 -0.39 1.55 -1.15", "Al7 1.29 2.08 -1.44", "Al8 0.90 -0.13 -3.69", "Al9 1.09 -6.69 -4.27", "Al10 1.55 -3.50 -3.76", "H 3.72 3.40 1.39", "H 4.16 3.14 -0.28", "H 2.87 4.28 0.12", "H 1.54 2.28 1.09", "H 2.77 1.22 0.50", "H 2.40 -1.81 0.00", "H 2.15 -2.82 1.42", "H 0.98 -2.85 0.12", "H 0.10 -1.47 2.04", "H 1.52 -0.44 1.97", "O 1.87 0.69 -2.49", "O 1.98 -5.21 -3.88", "O 1.07 -1.82 -3.20", "O 1.94 3.33 -2.50", "O 0.92 -0.24 -5.47", "O 0.53 -3.44 -5.22", "O -0.66 0.73 -3.81", "O 1.27 -8.36 -4.94", "O -0.60 -6.59 -3.61", "Al -1.57 0.70 -2.25", "O 3.35 -3.31 -4.11", "O 0.81 -5.98 -6.14", "O -0.97 -0.90 -1.52", "O -0.20 -3.90 -2.55", "Al 3.69 3.54 -2.74", "O 4.62 1.92 -2.50", "Al -0.30 1.16 -5.61", "O 3.70 -7.03 -4.55", "Al -0.54 -2.19 -2.54", "O -2.71 2.18 -2.53", "Al 3.03 -8.43 -5.36", "Al 3.55 0.53 -2.93", "Al 3.67 -5.14 -4.71", "O 4.53 5.01 -2.45"]}, "run_times": ["the ground state of a slab in VASP, in PBEsol and then r²SCAN and then HSE06, with its answer to a field (114 atoms): 569 s on 16 vCPUs (Intel Xeon).", "a core hole of a slab in VASP, in PBEsol and then r²SCAN and then HSE06, 10 runs (114 atoms): 310 to 579 s each on 16 vCPUs (AMD EPYC, Intel Xeon)."]}